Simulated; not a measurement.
{"property": "hyperfine couplings of a paramagnetic defect, as ESR and ENDOR would see them", "host": "zinc-blende GaP", "formula": "GaP", "defect": "Ru on a site of Ga", "symbol": "Ru_Ga", "charge": 0, "spin_S": "1/2", "method": "Every coupling is calculated by DFT, and not measured, in the plane-wave PAW program VASP 6.6.1 (a patched build), with the tensors as in Szász, Hornos, Marsman and Gali (Phys. Rev. B 88, 075202). Each is under its method's name: the screened hybrid HSE06; DD-PBE0, an unscreened hybrid with a share of 1/ε∞ = 0.107 of exact exchange (with ε∞ from r²SCAN in our DFT code); the meta-GGA r²SCAN; or the GGA PBEsol. With less exact exchange a trapped carrier tends to spread further. The cell has 216 sites, on r²SCAN's lattice from our DFT code, with one mean-value k-point, a cutoff of 400 eV and the PAW files Ga_GW, P_GW and Ru_sv_GW. The starting structure and the spin came from an earlier search over sites, shapes and spins, in r²SCAN and HSE06 in our DFT code. HSE06 relaxed it at that spin, aiming at forces under 0.05 eV/Å. Each method was then made self-consistent at that one structure and spin, from HSE06's orbitals. To show the one k-point's error, which is probably smaller in the hybrids, PBEsol was also run on a 2×2×2 Monkhorst–Pack mesh. The contact term includes VASP's perturbative term for the core's polarisation at Ru, which VASP finds with a GGA's potential in every method. It leaves out the frozen core's polarisation at Ga and P. No quadrupole coupling is given for Ga, as the field gradient there depends too much on the PAW file or on spin–orbit coupling. The calculation is scalar-relativistic, with no spin–orbit coupling, and so has no g shift and no orbital term. It has no vibrations either. Nuclear spins, moments and abundances are from EasySpin's table, after Stone (IAEA INDC(NDS)-0658 and 0650).", "lab_check": "For transition-metal guests' own nuclei, the method missed its check against 28 measured couplings: HSE06's median error in a coupling's size was 39%, with 8 within 30%. DD-PBE0's was 39%, r²SCAN's 51% and PBEsol's 48%. Even the 16 d³ and d⁵ ions of V to Fe, which have little orbital moment, were all too small in size in HSE06, by 30 to 57%. The 5 d⁷ and d⁸ ions of Co, Ni and Cu, whose orbital term is left out, were all too large, by 15 to 216%. For nuclei other than transition-metal guests' own, the method passed its check against 73 measured couplings of 45 centres: HSE06's median error in a coupling's size was 7%, with 65 within 30%. DD-PBE0's was 7%, r²SCAN's 10% and PBEsol's 19%. HSE06's median error in 16 measured quadrupole couplings' sizes was 8%, and 58 of 71 centres had the point group of their source's model. Signs weren't checked, and many of the measured values were read from abstracts or from others' tables. Another 8 measured centres have no finished calculation.", "known_error": "In tests in HSE06 on a few centres, the largest coupling of the atom with the most spin changed by up to 7% in a cell twice as large (5 centres, in SiC, AlN, Si₃N₄ and HfO₂), by up to 3% with a higher cutoff and finer grids (9 centres), and by under 1% when relaxed further (10). In the first two of those tests, weaker couplings changed by up to 11% and 6%. All of those were at the Γ point. For five more centres in smaller cells of InGaZnO₄, In₂O₃ and ZnO, three of them at a mean-value point, the higher cutoff and finer grids changed none by over 4%. In narrower gaps the spin reaches further, and the errors are larger: for Se⁺ in Si, in PBEsol, 512 sites on a mesh changed the nearest Si's coupling by about 20%, and a weaker one by over a factor of two. Each PAW file was tested on a few small radicals or free ions, against all-electron X2C in PySCF in the same functional, with the coupling's operator by our own code. Each isotope below has VASP's error in a for the worst test with s-like spin, and for the worst with pure p or d spin, whose a comes from polarisation alone, where there was such a test. Those errors are percentages of the all-electron HSE06 value, and a positive one lies on the side away from zero. With p or d spin, much of r²SCAN's and PBEsol's difference from HSE06 in a is this error in the core's treatment, so b and the atoms' spins compare the functionals more fairly. The field gradients weren't tested in that way. Quadrupole couplings of B, Zn, Ga, Ge and In may be somewhat off. Searching 47 defects again, with three times the random moves, found a state that was over 0.1 eV lower at 5 of their 154 stable charges (3%), all in oxides.", "definitions": "Couplings are for H = S·A·I, with the state's whole spin S, and include the sign of the isotope's magnetic moment. The isotropic part a is the contact term. The axial part b is half of the dipolar principal value of largest size, so an axial tensor has a + 2b along its axis and a − b across it. At g = 2, 28.0 MHz splits a line by 1 mT. Vzz is the electric field gradient's principal value of largest size, and η is |Vxx − Vyy|/|Vzz|. In the methods other than HSE06, b and Vzz are from the principal values whose axes lie nearest to HSE06's. An atom's spin is the net spin, in electrons, of all the space that is nearer to it than to any other atom, so a vacancy's is shared among its neighbours. The parts by angular momentum are those within its PAW sphere, which misses much of a diffuse orbital and can take in some of a neighbour's. Places are in Å from the defect's middle. They and the axes are in the Cartesian frame of the primitive cell below. A small v is a vacancy.", "notes": ["Spin lies in the d shell of Ru. Except in high-spin d⁵ and octahedral d³, the missing orbital term can change its couplings by up to a factor of three, or even their sign.", "The quadrupole coupling of Ru may be somewhat off, through its PAW file."], "structure_in_HSE06": {"in_words": "One Ru lies on a 4-fold site of Ga, with 4 P at 2.27 to 2.32 Å.", "atoms_as_element_x_y_z_spin": ["Ru 0.00 0.00 0.00 0.54", "P -1.21 -1.36 1.36 0.02", "P 1.36 1.20 1.37 0.02", "P 1.36 -1.37 -1.19 0.02", "P -1.35 1.34 -1.32 0.14"]}, "spin_on_all_atoms_by_element": {"HSE06": {"Ga": 0.16, "P": 0.3, "Ru": 0.54}, "DD-PBE0": {"Ga": 0.18, "P": 0.35, "Ru": 0.48}, "r²SCAN": {"Ga": 0.17, "P": 0.35, "Ru": 0.48}, "PBEsol": {"Ga": 0.2, "P": 0.38, "Ru": 0.41}, "PBEsol on the mesh": {"Ga": 0.19, "P": 0.4, "Ru": 0.41}}, "isotopes": {"¹⁰¹Ru": {"I": "5/2", "γ/2π_MHz/T": -2.195, "Q_barn": 0.46, "natural_abundance_percent": 17.06, "tests_on_radicals": {"with pure d spin": {"all_electron_a_in_HSE06_MHz": 149, "VASP's_error_percent": {"HSE06": 1, "r²SCAN": 4, "PBEsol": 0}}}}, "³¹P": {"I": "1/2", "γ/2π_MHz/T": 17.251, "natural_abundance_percent": 100.0, "tests_on_radicals": {"with s-like spin": {"all_electron_a_in_HSE06_MHz": 1159, "VASP's_error_percent": {"HSE06": 2, "r²SCAN": -4, "PBEsol": 3}}, "with pure p spin": {"all_electron_a_in_HSE06_MHz": 131, "VASP's_error_percent": {"HSE06": 14, "r²SCAN": -21, "PBEsol": 31}}, "VASP's_error_in_b_in_HSE06_percent": -1}}, "⁶⁹Ga": {"I": "3/2", "γ/2π_MHz/T": 10.248, "Q_barn": 0.171, "natural_abundance_percent": 60.108, "tests_on_radicals": {"with s-like spin": {"all_electron_a_in_HSE06_MHz": 1783, "VASP's_error_percent": {"HSE06": 1, "r²SCAN": -4, "PBEsol": 1}}, "with pure p spin": {"all_electron_a_in_HSE06_MHz": -310, "VASP's_error_percent": {"HSE06": 6, "r²SCAN": 39, "PBEsol": 2}}, "VASP's_error_in_b_in_HSE06_percent": 3}}}, "about_the_shells": "No symmetry was imposed on the runs. The approximate point group has those of the crystal's operations that keep the nearby atoms within 0.07 Å (0.2 Å in a flexible network, if its bonds match), and the main spins and their couplings within 15%, in HSE06 or on a mesh if one was run. Spins and tensors are averaged over it, since the supercell and its k-point often have less symmetry than the defect. Where they split like nuclei by more than that, the group found is too low. A shell is the nuclei of one element that lie about as far from the defect's middle and whose principal values match within about 5% of the largest, by symmetry or by chance. Its values are their mean, and its place, neighbours and axis are those of one of them. Only the defect's own atoms, those with the most spin and the most strongly coupled are given, and none that lies nearly as close to the defect's image in the next cell. The values are for one frozen structure, whose spin can be gathered on fewer atoms than ESR finds. A real centre that hops or tunnels between like distortions shows their average, and one on another of the host's sites may differ.", "approximate_point_group": "C3v", "shells": [{"nucleus": "¹⁰¹Ru", "count": 1, "role": "the defect's own and the one with the most spin in HSE06", "place_Å": "0.00 0.00 0.00", "neighbours": "4 P at 2.27 to 2.32 Å", "spin_on_each_atom": {"HSE06": 0.538, "DD-PBE0": 0.479, "r²SCAN": 0.485, "PBEsol": 0.415, "PBEsol on the mesh": 0.411}, "spin_in_its_sphere_in_HSE06": {"s": 0.002, "p": 0.024, "d": 0.412, "f": -0.001}, "isotropic_a_MHz": {"HSE06": 32.3, "DD-PBE0": 23.9, "r²SCAN": 32.9, "PBEsol": 10.7, "PBEsol on the mesh": 10.6}, "core's_part_of_a_in_HSE06_MHz": 11.6, "axial_b_MHz": {"HSE06": -30.4, "DD-PBE0": -28.5, "r²SCAN": -26.4, "PBEsol": -26.0, "PBEsol on the mesh": -24.9}, "principal_values_in_HSE06_MHz": [62.7, 62.7, -28.4], "axis_of_b_in_HSE06": "0.58 -0.58 0.58", "quadrupole_coupling_eQVzz/h_MHz": {"HSE06": -177, "DD-PBE0": -163, "r²SCAN": -162, "PBEsol": -145, "PBEsol on the mesh": -150}, "η_in_HSE06": 0.0}, {"nucleus": "³¹P", "count": 1, "place_Å": "-1.35 1.34 -1.32", "from_the_nearest_atom_with_the_most_spin_Å": 2.32, "neighbours": "1 Ru at 2.32 Å and 3 Ga at 2.36 Å", "spin_on_each_atom": {"HSE06": 0.136, "DD-PBE0": 0.138, "r²SCAN": 0.143, "PBEsol": 0.134, "PBEsol on the mesh": 0.134}, "spin_in_its_sphere_in_HSE06": {"s": 0.008, "p": 0.057, "d": 0.001}, "isotropic_a_MHz": {"HSE06": 162, "DD-PBE0": 141, "r²SCAN": 163, "PBEsol": 127, "PBEsol on the mesh": 111}, "axial_b_MHz": {"HSE06": 38.3, "DD-PBE0": 39.7, "r²SCAN": 40.1, "PBEsol": 38.8, "PBEsol on the mesh": 39.8}, "principal_values_in_HSE06_MHz": [239, 124, 124], "axis_of_b_in_HSE06": "0.58 -0.58 0.58"}, {"nucleus": "⁶⁹Ga", "count": 3, "place_Å": "2.78 -2.78 0.07", "from_the_nearest_atom_with_the_most_spin_Å": 3.93, "neighbours": "4 P at 2.36 Å", "spin_on_each_atom": {"HSE06": 0.03, "DD-PBE0": 0.031, "r²SCAN": 0.031, "PBEsol": 0.032, "PBEsol on the mesh": 0.03}, "spin_in_its_sphere_in_HSE06": {"s": 0.01, "p": 0.017, "d": 0.004}, "isotropic_a_MHz": {"HSE06": 154, "DD-PBE0": 166, "r²SCAN": 169, "PBEsol": 179, "PBEsol on the mesh": 154}, "axial_b_MHz": {"HSE06": 8.24, "DD-PBE0": 7.94, "r²SCAN": 8.58, "PBEsol": 7.4, "PBEsol on the mesh": 7.4}, "principal_values_in_HSE06_MHz": [171, 147, 145], "axis_of_b_in_HSE06": "0.49 -0.49 0.73"}, {"nucleus": "³¹P", "count": 3, "place_Å": "4.13 1.31 4.14", "from_the_nearest_atom_with_the_most_spin_Å": 5.99, "neighbours": "4 Ga at 2.36 Å", "spin_on_each_atom": {"HSE06": 0.015, "DD-PBE0": 0.017, "r²SCAN": 0.018, "PBEsol": 0.018, "PBEsol on the mesh": 0.019}, "spin_in_its_sphere_in_HSE06": {"s": 0.002, "p": 0.008}, "isotropic_a_MHz": {"HSE06": 44.6, "DD-PBE0": 50.3, "r²SCAN": 55.3, "PBEsol": 60.9, "PBEsol on the mesh": 51.1}, "axial_b_MHz": {"HSE06": 5.02, "DD-PBE0": 5.3, "r²SCAN": 5.52, "PBEsol": 5.36, "PBEsol on the mesh": 5.97}, "principal_values_in_HSE06_MHz": [54.6, 39.9, 39.2], "axis_of_b_in_HSE06": "0.62 0.49 0.62"}, {"nucleus": "³¹P", "count": 3, "place_Å": "-4.06 1.33 -4.05", "from_the_nearest_atom_with_the_most_spin_Å": 5.89, "neighbours": "4 Ga at 2.36 Å", "spin_on_each_atom": {"HSE06": 0.012, "DD-PBE0": 0.013, "r²SCAN": 0.014, "PBEsol": 0.015, "PBEsol on the mesh": 0.016}, "spin_in_its_sphere_in_HSE06": {"s": 0.002, "p": 0.006}, "isotropic_a_MHz": {"HSE06": 43.7, "DD-PBE0": 47.5, "r²SCAN": 50.1, "PBEsol": 55.2, "PBEsol on the mesh": 44.6}, "axial_b_MHz": {"HSE06": 3.94, "DD-PBE0": 4.27, "r²SCAN": 4.27, "PBEsol": 4.61, "PBEsol on the mesh": 5.38}, "principal_values_in_HSE06_MHz": [51.6, 40.2, 39.4], "axis_of_b_in_HSE06": "0.58 -0.57 0.58"}, {"nucleus": "³¹P", "count": 3, "place_Å": "1.36 -1.37 -1.19", "from_the_nearest_atom_with_the_most_spin_Å": 2.27, "neighbours": "1 Ru at 2.27 Å and 3 Ga at 2.36 to 2.39 Å", "spin_on_each_atom": {"HSE06": 0.025, "DD-PBE0": 0.031, "r²SCAN": 0.028, "PBEsol": 0.036, "PBEsol on the mesh": 0.038}, "spin_in_its_sphere_in_HSE06": {"s": -0.001, "p": -0.005, "d": 0.008}, "isotropic_a_MHz": {"HSE06": -19.5, "PBEsol": -3.55, "PBEsol on the mesh": 0.22}, "axial_b_MHz": {"HSE06": 4.95, "DD-PBE0": 5.64, "r²SCAN": 5.0, "PBEsol": 6.31, "PBEsol on the mesh": 6.67}, "principal_values_in_HSE06_MHz": [-29.0, -19.8, -9.56]}, {"nucleus": "⁶⁹Ga", "count": 6, "caution": "Some of these results are doubtful; see the notes after them.", "place_Å": "5.49 -5.50 0.06", "from_the_nearest_atom_with_the_most_spin_Å": 7.77, "neighbours": "4 P at 2.36 Å", "spin_on_each_atom": {"HSE06": 0.004, "DD-PBE0": 0.004, "r²SCAN": 0.004, "PBEsol": 0.005, "PBEsol on the mesh": 0.004}, "spin_in_its_sphere_in_HSE06": {"s": 0.001, "p": 0.002}, "isotropic_a_MHz": {"HSE06": 17.5, "DD-PBE0": 20.8, "r²SCAN": 20.8, "PBEsol": 25.7, "PBEsol on the mesh": 16.0}, "axial_b_MHz": {"HSE06": 0.81, "DD-PBE0": 0.87, "r²SCAN": 0.95, "PBEsol": 0.96, "PBEsol on the mesh": 0.87}, "principal_values_in_HSE06_MHz": [19.2, 16.9, 16.6], "axis_of_b_in_HSE06": "0.37 -0.37 0.86", "notes_on_the_results": {"caution": ["Between the one k-point and the mesh, PBEsol differs by over a third in this shell's largest hyperfine coupling, so every method is rough there."]}}, {"nucleus": "⁶⁹Ga", "count": 3, "place_Å": "0.03 2.69 -2.68", "from_the_nearest_atom_with_the_most_spin_Å": 3.8, "neighbours": "4 P at 2.36 Å", "spin_on_each_atom": {"HSE06": 0.005, "DD-PBE0": 0.007, "r²SCAN": 0.004, "PBEsol": 0.008, "PBEsol on the mesh": 0.008}, "spin_in_its_sphere_in_HSE06": {"s": -0.001, "p": -0.005, "d": 0.005}, "isotropic_a_MHz": {"HSE06": -14.1, "DD-PBE0": -8.77, "r²SCAN": -17.6, "PBEsol": -3.46, "PBEsol on the mesh": -1.85}, "axial_b_MHz": {"HSE06": -1.43, "DD-PBE0": -1.05, "r²SCAN": -1.71, "PBEsol": -0.59, "PBEsol on the mesh": -0.52}, "principal_values_in_HSE06_MHz": [-17.0, -13.1, -12.2], "axis_of_b_in_HSE06": "-0.33 -0.67 0.67"}], "agreement_between_methods": {"about": "Each is against HSE06. The overlap is 1 − Σ|s − s′|/Σ(|s| + |s′|) over all atoms, and is 1 where their spins are the same. The counts and the mean are over the shells above that have a principal value of 5 MHz or more in HSE06, and the mean is of the changes' sizes, in the principal value whose axis lies nearest to that of HSE06's largest.", "DD-PBE0": {"overlap_of_the_atoms'_spins": 0.94, "shells_with_the_same_sign_of_a": "8 of 8", "same_strongest_shell": true, "mean_change_in_the_largest_principal_value_percent": 17}, "r²SCAN": {"overlap_of_the_atoms'_spins": 0.94, "shells_with_the_same_sign_of_a": "8 of 8", "same_strongest_shell": true, "mean_change_in_the_largest_principal_value_percent": 15}, "PBEsol": {"overlap_of_the_atoms'_spins": 0.88, "shells_with_the_same_sign_of_a": "8 of 8", "same_strongest_shell": true, "mean_change_in_the_largest_principal_value_percent": 38}}, "host_crystal": {"space_group": "F-43m", "primitive_cell_Å": ["2.7260 -2.7260 0.0000", "-2.7260 0.0000 -2.7260", "2.7260 2.7260 0.0000"], "supercell_matrix": [[-3, -6, -3], [-3, 0, 3], [-3, 0, -3]], "nearest_image_Å": 16.4}, "run_times": ["a rough start in PBEsol or PBEsol+U, an HSE06 relaxation, and the couplings in HSE06 and then in the three other methods, and in PBEsol on a mesh, in VASP (216 atoms): 25,973 s on 32 vCPUs (AMD EPYC)."]}